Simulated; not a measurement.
{"formula": "Na3Sn2ClF6", "space_group": "R-3c", "property": "relaxed structure and ground state", "method": {"name": "optB88-vdW", "program": "VASP 6.6.1", "in_general": "The crystal is relaxed with density functional theory in VASP, a plane-wave PAW code, using optB88-vdW, a nonlocal van der Waals functional, with spin. DFT starts from a learned potential's guess (PET-MAD or PET-OMat) where that lies near the starting structure, and from the starting structure too where the guess goes far. A few collinear magnetic orders are tried wherever a moment survives, and the relaxation keeps the starting symmetry unless such an order lowers it. All this is at 0 K, for perfectly ordered crystals, without zero-point energy, spin–orbit coupling or a Hubbard U. VASP gives the energies, forces and stresses, and our own optimiser moves the atoms and the cell, with the stress corrected for the finite cutoff."}, "values": {"volume_Å3_per_atom": 17.13, "density_g_per_cm3": 3.68, "formation_energy_eV_per_atom": -2.567, "band_gap_eV": 3.22, "least_direct_gap_eV": 3.45, "magnetic_order": "none"}, "structure": {"cell": {"a": 5.734, "c": 43.315}, "sites": [["Na", "6b", 0, 0, 0], ["Na", "12c", 0, 0, 0.184], ["Sn", "12c", 0, 0, 0.1074], ["Cl", "6a", 0, 0, 0.25], ["F", "36f", 0.0392, 0.4147, 0.3064]], "relaxed_in": "optB88-vdW", "starting_structure": "a calculated one from the Materials Cloud three-dimensional crystals database, as copied in the data set Massive Atomic Diversity", "before_relaxation": {"space_group": "R-3c", "cell": {"a": 5.726, "c": 43.025}, "sites": [["Na", "6b", 0, 0, 0], ["Na", "12c", 0, 0, 0.1845], ["Sn", "12c", 0, 0, 0.1072], ["Cl", "6a", 0, 0, 0.25], ["F", "36f", 0.0418, 0.4178, 0.3062]]}}, "notes_on_the_results": {"notes": ["Relaxed Na₃Sn₂ClF₆: space group R-3c, 24 atoms in the primitive cell, 17.13 Å³ per atom, 3.68 g/cm³", "Neighbours: Na1 has 6 F at 2.27 Å [NaF₆ octahedron, angles 84 to 96°]. Na2 has 6 F (3 at 2.31 and 3 at 2.48 Å) and 1 Cl at 2.86 Å. Sn has 3 F at 2.11 Å [SnF₃ trigonal pyramid]. Cl has 2 Na at 2.86 Å (180° apart). F has 1 Sn at 2.11 Å and 3 Na (1 at 2.27, 1 at 2.31 and 1 at 2.48 Å). The shortest Na–Sn distance is 3.32 Å, Na–Na 3.39 Å and Sn–Sn 3.91 Å.", "Formation energy: −2.567 eV per atom, from bcc Na (space group Im-3m), grey Sn (space group Fd-3m), Cl₂ molecules and F₂ molecules.", "Magnetism: no moments survive from a start with parallel spins.", "Band gap (optB88-vdW): 3.22 eV, indirect, from the zone-boundary point k = (0, 0.5, 1) to a point near k = (0.32, 0.34, 1). The least direct gap is 3.45 eV, at a point near k = (0.25, 0.37, 1). Here k is in the reciprocal axes of the conventional cell."]}, "run_times": {"this_calculation": ["The learned potential PET-MAD, first guess at the structure, which DFT may not use (24 atoms): 10 s on 4 vCPUs (Intel Xeon).", "VASP, optB88-vdW single point, 2 runs (24 atoms): 71 s (16 k-points, spin-polarised, light settings) and 92 s (64 k-points) on 32 vCPUs.", "The learned potential PET-OMat, finite-difference Hessian to precondition DFT's relaxation (24 atoms): 10 s on 4 vCPUs (Intel Xeon).", "VASP, optB88-vdW relaxation (24 atoms, 16 k-points, 3 steps): 2.3 min on 32 vCPUs (AMD EPYC).", "VASP, optB88-vdW single point with band energies (24 atoms, 32 k-points, bands at 128 k-points): 8.8 min on 32 vCPUs (Intel Xeon).", "Together these used 7.3 vCPU-hours."]}}